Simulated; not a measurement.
{"formula": "V12IrSi3", "space_group": "Pmmm", "property": "relaxed structure and formation energy", "method": {"name": "r²SCAN", "program": "dft", "known_error": "On alloys and other crystals with few anions or none in our tests, it missed measured formation enthalpies by 0.05 eV per atom and volumes by 1.5% on average. Its competing phases and elements may have used any of our builds. Put on one zero, their energies agreed within 0.13 meV per atom in nine of ten, but about one magnetic run in fifty ended in another state."}, "notes": ["A learned potential took the relaxation's first steps, and DFT finished it. No distortion of lower symmetry was looked for, except any that an order of spins or orbitals brings, so the crystal may be unstable against one.", "The values with spin–orbit coupling rest on a further run, with no atom moved. All the others leave it out.", "The hull is built from a list of measured and predicted phases of these elements, in the same method. Most of those were relaxed by a learned potential and then loosely by DFT, which in a few left the potential's cell as it was.", "In our tests the cohesive energies of 22 transition metals missed by 0.4 eV per atom on average, and a compound carries its elements' errors in proportion.", "The states at the Fermi level are averaged over about 0.1 eV.", "A label such as V1 counts that element's sites, in the structure's order.", "The formation energy is relative to bcc V, fcc Ir and diamond Si.", "Our list of phases has no other structure of this formula, so none was compared."], "structure": {"cell": {"a": 4.695, "b": 4.696, "c": 9.399}, "sites": [["V", "2m", 0, 0.2489, 0], ["V", "2n", 0, 0.2467, 0.5], ["V", "2s", 0.5, 0, 0.1211], ["V", "2s", 0.5, 0, 0.3703], ["V", "4x", 0.2488, 0.5, 0.2524], ["Ir", "1f", 0.5, 0.5, 0], ["Si", "1h", 0.5, 0.5, 0.5], ["Si", "2q", 0, 0, 0.2521]], "relaxed_in": "r²SCAN", "before_relaxation": {"source": "a calculated one from the Alexandria database", "space_group": "Pmmm", "cell": {"a": 4.718, "b": 4.726, "c": 9.464}, "sites": [["V", "2m", 0, 0.249, 0], ["V", "2n", 0, 0.2464, 0.5], ["V", "2s", 0.5, 0, 0.1225], ["V", "2s", 0.5, 0, 0.3708], ["V", "4x", 0.2485, 0.5, 0.2521], ["Ir", "1f", 0.5, 0.5, 0], ["Si", "1h", 0.5, 0.5, 0.5], ["Si", "2q", 0, 0, 0.2527]]}}, "values": {"formation_energy_eV_per_atom": -0.52, "energy_above_hull_meV_per_atom": 3, "cohesive_energy_eV_per_atom": 5.34, "band_gap_eV": 0.0, "states_at_fermi_level_per_eV_per_atom": 0.96, "unenhanced_sommerfeld_coefficient_mJ_per_K2_per_mol_of_atoms": 2.27, "density_g_per_cm3": 7.11, "volume_Å3_per_atom": 12.95, "magnetic_order": "none", "formation_energy_with_spin_orbit_eV_per_atom": -0.523, "band_gap_with_spin_orbit_eV": 0.0, "states_at_fermi_level_with_spin_orbit_per_eV_per_atom": 0.96, "dimensions_of_bonding": 3, "is_polar": false, "nearest_neighbours_Å": {"V–V": 2.28, "V–Si": 2.6, "V–Ir": 2.61}, "neighbours": {"V1 and V3": "10 V (2 at 2.28 to 2.36 and 8 at 2.86 to 2.90 Å), 2 Ir at 2.61 to 2.63 Å and 2 Si at 2.64 to 2.65 Å", "V2 and V4": "10 V (2 at 2.32 to 2.44 and 8 at 2.85 to 2.89 Å) and 4 Si at 2.60 to 2.65 Å", "V5": "10 V (2 at 2.34 to 2.36 and 8 at 2.85 to 2.90 Å), 3 Si (1 at 2.61 and 2 at 2.62 Å) and 1 Ir at 2.65 Å", "Ir": "12 V (4 at 2.61, 4 at 2.63 and 4 at 2.65 Å) [icosahedron]", "Si1 and Si2": "12 V at 2.60 to 2.65 Å [icosahedron]"}, "lowest_mixture_of_other_formulas": [{"formula": "V3Si", "space_group": "Pm-3n", "share_of_atoms": 0.75, "formation_energy_eV_per_atom": -0.509, "structure_is_from": "the Materials Project"}, {"formula": "V3Ir", "space_group": "Pm-3n", "share_of_atoms": 0.25, "formation_energy_eV_per_atom": -0.563, "structure_is_from": "the Materials Project"}], "energy_above_that_mixture_meV_per_atom": 3}, "notes_on_the_results": {"notes": ["The relaxed crystal is itself among the listed phases, one from Alexandria.", "No lower state came from starting with parallel or opposed spins."]}, "run_times": {"relaxation_and_ground_state": ["The learned potential PET-OMat, first guess at the structure, which DFT may not use (16 atoms): 8 s on 4 vCPUs (Intel Xeon).", "r²SCAN single point, 5 runs (16 atoms): from 14 s (160 k-points, light settings) to 22 s (180 k-points, light settings) on 4 vCPUs (AMD EPYC), summing to 88 s.", "r²SCAN single point, 18 runs: from 11 s to 38 s (both of those: 16 atoms, 180 k-points, spin-polarised, light settings) on 16 vCPUs (AMD EPYC), summing to 5.1 min.", "r²SCAN relaxation (16 atoms, 180 k-points, 6 steps): 14 s on 16 vCPUs (AMD EPYC).", "r²SCAN single point with band energies (16 atoms, 216 k-points, bands at 203 k-points): 20 s on 16 vCPUs (AMD EPYC).", "r²SCAN single point with density of states (16 atoms, 108 k-points, 864-point k-mesh for the density of states): 15 s on 16 vCPUs (AMD EPYC).", "r²SCAN+SOC single point with density of states (16 atoms, 108 k-points, 864-point k-mesh for the density of states): 56 s on 16 vCPUs (AMD EPYC).", "Together these used 1.9 vCPU-hours."]}}